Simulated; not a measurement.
{"formula": "CaGa2Al2", "space_group": "I4/mmm", "property": "Bader charges", "method": {"name": "r²SCAN, with Bader's analysis of the density", "program": "our DFT code", "known_error": "In our tests on over 100 crystals, our DFT code's and VASP's mean charges of an element differed by 0.01 e in the median, and by about 0.3 e at most, in perchlorates, where our DFT code's match a calculation with all the electrons."}, "notes": ["A Bader charge is not an oxidation state: in a salt it's usually smaller, and in an alloy it also counts how the atoms share the space.", "Our own script averages the atoms' charges, and gives any maximum of the density on a bond between two like atoms of a non-metal or metalloid to those atoms.", "Electrons between the atoms, as in an electride, count as an atom's unless the density has a maximum there."], "structure": {"cell": {"a": 4.234, "c": 10.99}, "sites": [["Ca", "2a", 0, 0, 0], ["Ga", "4e", 0, 0, 0.3876], ["Al", "4d", 0, 0.5, 0.25]], "relaxed_in": "r²SCAN", "starting_structure": "a measured one from the Crystallography Open Database"}, "values": {"mean_charges_e": {"Ca": 1.38, "Ga": -1.83, "Al": 1.14}, "mean_basin_volumes_Å3": {"Ca": 14.6, "Ga": 29.3, "Al": 12.6}}, "ground_state": {"method": "r²SCAN", "program": "our DFT code", "energy_above_hull_meV_per_atom": 0, "magnetic_order": "none"}, "run_times": {"this_property": ["Our DFT code, r²SCAN single point with Bader charges (5 atoms, 864 k-points): 10 s on 4 vCPUs (Intel Xeon)."]}}